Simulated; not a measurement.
{"material": "amorphous SiO₂/largely crystalline HfO₂ with an oxide layer of 75% Ba and 25% Pb", "family": "dipole layers between amorphous silica and largely crystalline hafnia", "design": {"dopant": "Pb", "codopant": "Ba", "share": 75}, "added_cations_1e14_per_cm2": {"Ba": 5.44, "Pb": 1.81}, "method": "Learned potentials made this structure. NEP89 quenched the two films, and PET-MAD relaxed them, and then, with every mass set to 25 u, melted the middle of the stack at 5000 K, held it at 3200 K for 4.5 ps, cooled it to 1400 K in 9 ps and then to 100 K, and relaxed it. r²SCAN at 500 eV (PAW, Γ point, dipole correction) then relaxed it for up to 12 steps, towards 0.12 eV/Å. Atoms tagged 0 stayed where the potentials put them, and those tagged 2 moved as one body. The undoped stacks' and crystalline oxides' values were calculated beforehand in the DFT code, with the same PAW files. A threshold shift is the vacuum step of a blank, which is the same stack with a layer of HfO₂, less this stack's.", "check_against_measurements": "This method missed its check: for six elements, differences between mean shifts were 0.32 V off, where 0.25 was allowed and predicting no change gives 0.44. That supports a large change's direction, and not its size. The other quantities are unchecked. No measured shift was compared for Ba. No measured shift was compared for Pb.", "limits": "There is no silicon channel, gate metal or fixed charge, and the layer was put at the interface by hand. The potentials have no explicit long-range electrostatics. PET-MAD's energies favour large dipoles more than r²SCAN's do, so it probably exaggerates differences between layers. The slab's free faces can set its gap. The melt's height is fixed by an assumed volume for each oxide, which the added thickness mostly repeats.", "note": "This is one small glass. Its step scatters from glass to glass by 0.6 to 1.2 V, depending on the layer, so only the mean of many is a prediction. A state's shares are as the DFT code divides it among the atoms, and another division would give other shares.", "zero_of_the_shifts": "The blank only adds HfO₂ to HfO₂, which should shift nothing, yet its vacuum step lies 0.26 ± 0.05 V from that of the stack with no layer, for an unknown cause. So the zero of these shifts is unsure by about that much, and those from the blank were mostly more negative than the measured ones.", "threshold_shift_of_all_cells_V": {"mean": -1.368, "standard_error": 0.085, "cells": 128, "mean_from_the_stack_with_no_layer": -1.103}, "r2SCAN": {"vacuum_step_hafnia_less_silica_eV": -0.895, "slab_gap_eV": 3.407, "highest_filled_state_shares": {"O": 0.95, "Si": 0.0, "Hf": 0.04, "Ba": 0.0, "Pb": 0.0}, "lowest_empty_state_shares": {"O": 0.35, "Si": 0.01, "Hf": 0.03, "Ba": 0.02, "Pb": 0.58}, "threshold_shift_V": -0.698, "largest_force_left_eV_per_angstrom": 0.299, "dopants": {"Ba": {"effective_coordination_number": 4.93, "oxygen_bond_angstrom": 2.665, "share_of_its_oxygens_on_Si": 0.44, "share_of_its_oxygens_on_Hf": 0.6}, "Pb": {"effective_coordination_number": 2.54, "oxygen_bond_angstrom": 2.278, "share_of_its_oxygens_on_Si": 0.6, "share_of_its_oxygens_on_Hf": 0.6}}, "Si_O_Si_bridges": 43, "oxygens_on_one_Si": 10, "O_O_bonds": 0}, "structure_from_the_learned_potentials": {"cell_angstrom": [10.5, 10.5, 30.0], "elements": "O O O Si O Si O Si O O O Si Si O Si O Si O O Si O O O Si Si O O O Si Si O Si O Si O Si O Si O Si O O Si O Si O O O O Si O O O O O O O O O O Si O Si O Si O O O O O Si O O O O O Hf O Hf Hf Hf Hf O O O O Hf O O Hf O O Hf O O Hf O O Hf O O O Hf O O O O Hf O Hf Hf O O O Hf O Hf O Hf O Hf O O Hf O O O O O O O O O O Hf Hf O Hf O Hf O O Hf O O Ba O O O Ba O Ba Pb O Ba Ba Ba Pb O O", "tags": "0001011001011100000101101101110001101010100110110100101011000011010100011111211122112121222222122211211121212212221112121112222121121121221221121111111111111111", "positions_angstrom": [[5.747, 2.725, 7.805], [1.735, 3.892, 5.836], [0.318, 4.396, 7.983], [6.291, 3.015, 9.284], [6.294, 5.914, 7.665], [3.48, 3.408, 10.821], [1.714, 6.305, 9.123], [0.259, 4.372, 6.356], [9.318, 0.576, 5.575], [4.66, 5.937, 14.031], [5.131, 6.697, 5.569], [0.848, 8.813, 11.982], [0.954, 4.892, 9.419], [7.82, 7.24, 15.931], [8.843, 1.992, 6.235], [10.344, 5.91, 5.952], [7.461, 5.685, 8.767], [9.013, 8.357, 6.215], [1.593, 8.544, 7.939], [6.961, 8.077, 10.47], [6.5, 4.325, 5.614], [5.611, 8.824, 10.014], [2.306, 4.731, 14.352], [5.953, 2.95, 6.216], [1.683, 7.866, 9.391], [7.228, 8.302, 12.123], [3.918, 0.04, 8.802], [10.393, 5.007, 10.567], [1.354, 4.655, 15.69], [4.256, 8.957, 9.129], [9.634, 3.344, 5.745], [9.035, 6.769, 6.417], [1.346, 0.962, 8.607], [2.708, 0.908, 12.564], [4.124, 0.364, 13.171], [6.416, 5.857, 6.036], [0.579, 8.409, 10.422], [2.049, 9.017, 6.456], [7.027, 1.763, 9.982], [10.226, 0.905, 8.638], [7.055, 6.527, 10.094], [4.352, 7.884, 7.908], [3.193, 3.701, 6.564], [1.907, 10.051, 12.016], [3.817, 4.615, 13.763], [0.735, 9.336, 5.599], [3.105, 8.336, 10.095], [3.595, 4.339, 12.155], [9.304, 1.963, 7.804], [8.33, 1.687, 10.98], [8.743, 6.346, 7.989], [9.842, 10.011, 7.911], [4.42, 3.253, 14.453], [4.4, 3.028, 5.651], [8.279, 8.978, 10.114], [3.531, 5.275, 7.046], [4.972, 3.456, 10.143], [2.239, 3.936, 9.928], [7.236, 1.981, 5.9], [2.794, 10.474, 6.564], [9.833, 9.723, 6.311], [7.792, 6.409, 5.461], [8.424, 9.422, 11.692], [8.527, 2.888, 11.961], [3.943, 6.858, 6.672], [9.68, 1.124, 10.174], [7.516, 4.09, 9.084], [1.618, 3.305, 16.57], [2.828, 7.73, 5.858], [3.059, 2.506, 7.687], [2.815, 0.906, 7.916], [7.899, 0.399, 11.956], [3.608, 5.319, 19.615], [0.009, 7.535, 18.359], [4.97, 4.4, 17.106], [3.306, 0.923, 16.312], [0.436, 5.575, 24.108], [2.134, 7.76, 20.743], [7.626, 6.771, 20.396], [7.579, 1.256, 17.356], [2.187, 8.24, 23.004], [7.435, 5.576, 24.108], [5.647, 10.398, 17.71], [8.472, 10.166, 16.514], [7.436, 6.828, 22.525], [7.889, 0.304, 19.23], [9.185, 8.239, 23.006], [9.28, 8.24, 20.891], [7.433, 4.104, 22.721], [5.682, 2.988, 23.01], [0.434, 9.355, 22.721], [9.184, 4.428, 24.536], [7.436, 0.324, 24.114], [7.433, 1.578, 22.533], [7.581, 8.044, 18.773], [0.435, 0.323, 24.115], [5.69, 9.677, 24.536], [2.185, 4.426, 24.538], [3.869, 1.569, 20.408], [9.803, 9.192, 12.481], [7.438, 9.357, 22.717], [1.487, 9.703, 17.68], [6.178, 9.494, 19.377], [10.41, 8.268, 15.7], [5.68, 1.62, 24.487], [10.364, 4.741, 15.08], [2.183, 6.868, 24.476], [0.206, 7.044, 20.31], [5.685, 6.871, 24.478], [3.934, 5.576, 24.106], [4.405, 2.564, 16.442], [3.932, 4.103, 22.718], [9.183, 9.675, 24.539], [9.187, 1.618, 24.487], [1.436, 7.86, 16.804], [6.919, 2.8, 18.65], [3.517, 9.963, 17.63], [2.182, 1.616, 24.489], [8.832, 8.339, 17.09], [5.682, 4.43, 24.532], [3.994, 7.062, 20.31], [5.816, 8.022, 20.911], [9.418, 2.097, 17.449], [2.183, 2.986, 23.013], [0.435, 6.828, 22.523], [3.935, 6.828, 22.523], [2.188, 9.674, 24.534], [4.452, 8.247, 18.731], [9.187, 6.869, 24.48], [9.113, 2.586, 20.844], [2.215, 2.532, 20.882], [0.435, 1.576, 22.531], [5.569, 3.012, 20.877], [6.229, 5.732, 19.583], [9.183, 2.988, 23.012], [5.181, 4.116, 19.064], [3.932, 1.577, 22.531], [5.688, 8.24, 23.004], [9.284, 5.676, 20.185], [3.937, 0.323, 24.114], [3.94, 9.356, 22.72], [3.277, 8.456, 16.174], [7.329, 1.878, 20.413], [0.435, 4.103, 22.721], [1.351, 7.643, 12.922], [0.436, 0.534, 20.191], [3.081, 0.007, 19.576], [6.228, 1.87, 15.923], [5.71, 0.434, 20.637], [3.842, 8.19, 13.112], [1.742, 5.901, 16.662], [0.67, 0.894, 15.77], [5.942, 1.73, 13.54], [4.136, 2.395, 18.551], [0.352, 3.626, 12.549], [5.365, 6.784, 16.5], [9.298, 6.721, 13.91], [10.487, 3.745, 18.343], [1.678, 1.634, 13.528], [3.1, 1.893, 11.283]]}, "structure_after_r2SCAN": {"cell_angstrom": [10.5, 10.5, 30.0], "elements": "O O O Si O Si O Si O O O Si Si O Si O Si O O Si O O O Si Si O O O Si Si O Si O Si O Si O Si O Si O O Si O Si O O O O Si O O O O O O O O O O Si O Si O Si O O O O O Si O O O O O Hf O Hf Hf Hf Hf O O O O Hf O O Hf O O Hf O O Hf O O Hf O O O Hf O O O O Hf O Hf Hf O O O Hf O Hf O Hf O Hf O O Hf O O O O O O O O O O Hf Hf O Hf O Hf O O Hf O O Ba O O O Ba O Ba Pb O Ba Ba Ba Pb O O", "tags": "0001011001011100000101101101110001101010100110110100101011000011010100011111211122112121222222122211211121212212221112121112222121121121221221121111111111111111", "positions_angstrom": [[5.747, 2.725, 7.805], [1.735, 3.892, 5.836], [0.318, 4.396, 7.983], [6.295, 3.01, 9.287], [6.294, 5.914, 7.665], [3.467, 3.443, 10.778], [1.722, 6.304, 9.097], [0.259, 4.372, 6.356], [9.318, 0.576, 5.575], [4.606, 5.938, 14.01], [5.131, 6.697, 5.569], [0.855, 8.818, 11.928], [0.957, 4.902, 9.409], [7.994, 6.735, 15.891], [8.843, 1.992, 6.235], [10.344, 5.91, 5.952], [7.461, 5.685, 8.767], [9.013, 8.357, 6.215], [1.593, 8.544, 7.939], [6.96, 8.089, 10.476], [6.5, 4.325, 5.614], [5.618, 8.829, 10.0], [2.174, 4.844, 14.194], [5.953, 2.95, 6.216], [1.69, 7.858, 9.382], [7.228, 8.307, 12.129], [3.918, 0.04, 8.802], [10.418, 5.023, 10.578], [1.484, 4.535, 15.672], [4.256, 8.956, 9.132], [9.634, 3.344, 5.745], [9.035, 6.769, 6.417], [1.346, 0.962, 8.607], [2.693, 0.895, 12.516], [4.105, 0.36, 13.098], [6.416, 5.857, 6.036], [0.555, 8.384, 10.385], [2.049, 9.017, 6.456], [7.029, 1.756, 9.983], [10.226, 0.905, 8.638], [7.07, 6.54, 10.09], [4.352, 7.884, 7.908], [3.193, 3.701, 6.564], [1.894, 10.066, 11.909], [3.727, 4.663, 13.668], [0.735, 9.336, 5.599], [3.102, 8.331, 10.085], [3.545, 4.446, 12.051], [9.304, 1.963, 7.804], [8.331, 1.687, 10.981], [8.743, 6.346, 7.989], [9.842, 10.011, 7.911], [4.253, 3.263, 14.316], [4.4, 3.028, 5.651], [8.268, 9.006, 10.122], [3.531, 5.275, 7.046], [4.967, 3.45, 10.126], [2.232, 3.924, 9.856], [7.236, 1.981, 5.9], [2.794, 10.474, 6.564], [9.833, 9.723, 6.311], [7.792, 6.409, 5.461], [8.418, 9.428, 11.707], [8.556, 2.916, 11.92], [3.943, 6.858, 6.672], [9.686, 1.125, 10.172], [7.516, 4.09, 9.084], [2.075, 3.137, 16.236], [2.828, 7.73, 5.858], [3.059, 2.506, 7.687], [2.815, 0.906, 7.916], [7.936, 0.416, 11.986], [3.958, 5.186, 19.509], [0.005, 7.312, 18.244], [5.093, 4.176, 16.929], [3.248, 0.681, 16.203], [0.51, 5.312, 23.985], [2.168, 7.56, 20.638], [7.726, 6.484, 20.256], [7.34, 0.931, 17.036], [2.261, 7.977, 22.881], [7.508, 5.313, 23.985], [5.639, 10.131, 17.569], [8.315, 9.802, 16.325], [7.51, 6.565, 22.402], [7.914, 0.074, 18.999], [9.259, 7.976, 22.884], [9.313, 7.957, 20.759], [7.507, 3.841, 22.598], [5.756, 2.725, 22.887], [0.508, 9.091, 22.598], [9.257, 4.165, 24.413], [7.51, 0.06, 23.991], [7.507, 1.314, 22.41], [7.629, 7.807, 18.642], [0.509, 0.06, 23.992], [5.763, 9.413, 24.413], [2.259, 4.163, 24.415], [3.951, 1.398, 20.286], [9.813, 9.17, 12.46], [7.512, 9.094, 22.594], [1.465, 9.516, 17.598], [6.242, 9.247, 19.245], [10.46, 8.061, 15.595], [5.754, 1.357, 24.364], [10.39, 4.49, 15.321], [2.257, 6.605, 24.353], [0.264, 6.795, 20.203], [5.759, 6.608, 24.355], [4.008, 5.313, 23.983], [4.074, 2.494, 16.308], [4.005, 3.84, 22.595], [9.257, 9.412, 24.416], [9.26, 1.355, 24.364], [1.447, 7.673, 16.757], [7.033, 2.521, 18.427], [3.518, 9.786, 17.54], [2.256, 1.353, 24.366], [8.854, 8.043, 16.98], [5.756, 4.167, 24.409], [4.016, 6.928, 20.233], [5.906, 7.693, 20.752], [8.99, 2.017, 16.579], [2.257, 2.722, 22.89], [0.508, 6.564, 22.4], [4.009, 6.565, 22.4], [2.261, 9.411, 24.411], [4.471, 8.082, 18.649], [9.261, 6.606, 24.357], [9.147, 2.312, 20.73], [2.32, 2.343, 20.786], [0.508, 1.313, 22.408], [5.679, 2.78, 20.709], [6.743, 5.3, 19.1], [9.257, 2.725, 22.889], [5.373, 3.877, 18.867], [4.006, 1.314, 22.408], [5.762, 7.977, 22.881], [9.406, 5.411, 20.092], [4.011, 0.06, 23.991], [4.013, 9.093, 22.597], [3.283, 8.263, 16.097], [7.407, 1.599, 20.249], [0.509, 3.84, 22.598], [1.367, 7.656, 12.871], [0.514, 0.516, 20.021], [3.108, -0.138, 19.462], [5.963, 1.622, 15.704], [5.772, 0.17, 20.51], [3.806, 8.256, 13.306], [1.892, 5.722, 16.684], [0.601, 0.728, 15.686], [5.843, 1.822, 13.466], [4.183, 2.223, 18.403], [0.415, 3.493, 12.455], [5.413, 6.58, 16.482], [9.488, 6.57, 13.765], [9.045, 4.036, 17.304], [1.634, 1.542, 13.507], [3.044, 1.955, 11.288]]}, "run_times": ["melt and quench of 2 cells with the learned potential PET-MAD, 64 runs (160 atoms): 2,989 to 5,808 s each on 4 vCPUs (AMD EPYC, Intel Xeon).", "r²SCAN relaxation, 128 runs (160 atoms): 133 to 1,210 s each on 16 vCPUs (AMD EPYC, Intel Xeon).", "HSE06 single point, 4 runs (160 atoms): 426 to 1,100 s each on 16 vCPUs (AMD EPYC, Intel Xeon)."]}